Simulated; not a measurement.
{"formula": "Cu2BeSiTe4", "space_group": "I-42m", "property": "point defect", "of": {"defect": "Be vacancy"}, "method": {"name": "r²SCAN+rVV10 supercell at one k-point, searched from several starting structures in PBEsol, corrected for its size, and set against HSE06's band edges", "program": "VASP 6.6.1, with our DFT code for the band edges and the permittivity, and pydefect 0.10.1 for the correction", "known_error": "This sort of defect wasn't checked systematically, but donors' levels deeper than 0.1 eV were 0.4 eV from measured ones on average, and anion vacancies' 0.6 eV; formation energies were 0.5 eV off for Schottky and Frenkel pairs, nearly all in halides, and a like calculation of neutral oxygen vacancies was 0.8 eV off."}, "notes": ["Charges from +2 to −2 were calculated, in a supercell of 48 atoms whose images lie 10.9 Å apart. There, at one mean-value k-point, away from Γ, VASP relaxed 18 defect structures with PBEsol, and then, with r²SCAN+rVV10, the best at each charge that the defect held. A relaxation stops, often at its first step in the second functional, once it is predicted to gain under 4 meV more in the first or 8 meV in the second, and that gain is counted. One that runs out of steps may have up to 50 meV left. The size correction (after Kumagai and Oba) uses a static permittivity of 11.9 to 12.0 by axis.", "At a charge of 0 or above, the vacancy's holes can bond the anions around it in many ways. So further starting structures brought those anions together, or moved one towards the empty site. The most promising new structures, if any, were also relaxed in r²SCAN+rVV10, and count where it finds them clearly lower. A still lower one isn't ruled out.", "The remaining notes are on the crystal's structure and ground state.", "The ground state's two gaps alone don't show whether spin–orbit coupling has inverted the bands.", "r²SCAN+rVV10 puts Cu's and Ag's filled d levels too high, so such a compound's gap is typically 0.6 to 1.1 eV too narrow, and can close.", "With spin–orbit coupling a gap in r²SCAN+rVV10 is usually too narrow, unless the bands are inverted, so it needn't be nearer the real one than the gap without."], "caution": "Some of these results are doubtful; see the notes after them.", "structure": {"cell": {"a": 5.786, "c": 11.838}, "sites": [["Cu", "4d", 0, 0.5, 0.25], ["Be", "2a", 0, 0, 0], ["Si", "2b", 0, 0, 0.5], ["Te", "8i", 0.244, 0.244, 0.1245]], "relaxed_in": "r²SCAN+rVV10", "starting_structure": "a calculated one, made by putting other elements into a structure from the Materials Project or the Crystallography Open Database and relaxing it with the learned potential PET-OMat"}, "values": {"host_band_gap_eV": 0.82, "stable_charges": [0, -1, -2], "transition_levels": [{"charges": "0/-1", "above_valence_band_eV": 0.04, "below_conduction_band_eV": 0.78, "kind": "shallow acceptor"}, {"charges": "-1/-2", "above_valence_band_eV": 0.14, "below_conduction_band_eV": 0.68, "kind": "shallow acceptor"}], "formation_energy_with_fermi_level_at_valence_band_top_eV": {"0": 0.81, "-1": 0.85, "-2": 0.99}, "formation_energy_with_fermi_level_in_mid_gap_eV": 0.17, "growth_for_these_energies": {"favours_the_defect": "most", "chemical_potentials_from_elements_at_0_K_eV": {"Be": -0.78}, "in_equilibrium_with": ["the phases into which the crystal would decompose, in its place", "solid BeTe from the Materials Project", "solid Cu₄Si from our own calculations", "solid Si₂Te₃ from our own calculations", "solid Cu₃SiTe₄ from Alexandria"]}}, "ground_state": {"method": "r²SCAN+rVV10", "program": "our DFT code", "energy_above_hull_meV_per_atom": 33, "magnetic_order": "none"}, "notes_on_the_results": {"notes": ["Aligned by the mean electrostatic potential, HSE06's valence-band top lies 0.42 eV below r²SCAN+rVV10's, and its conduction-band bottom 0.08 eV above r²SCAN+rVV10's, whose gap is 0.31 eV with the supercell's settings. These values leave out spin–orbit coupling, which narrows the ground state's gap by 0.16 eV. Unless it is said below, a deep level stays put while those edges move, so its depth changes by that edge's shift.", "The level (0/−1) is shallow: no deeper state of its hole was found by a search that began in PBEsol, and a hydrogen-like model with a calculated band mass of 0.37 free-electron masses binds it by roughly 0.035 eV. The level (−1/−2) is shallow: no deeper state of its hole was found by a search that began in PBEsol, and a hydrogen-like model with a calculated band mass of 0.37 free-electron masses binds it by roughly 0.14 eV.", "At a charge of −2, its 4 nearest Te (at first 2.48 Å away) move about 0.05 Å inwards.", "These energies put the crystal 33 meV per atom above its competing phases of other formulas, so it is taken as level with them, which narrows the chemical potentials' range or fixes them.", "With the Fermi level less than 0.32 eV below the conduction-band bottom its energy is below zero, so it would form until it had pushed the Fermi level back."]}, "run_times": {"this_property": ["Our DFT code, r²SCAN single point, 2 runs (8 atoms): 6 s (75 k-points) and 17 s (200 k-points) on 4 vCPUs.", "Our DFT code, r²SCAN single point with band energies, 3 runs (8 atoms): from 8 s (5×5×5 k-mesh, bands at 4 k-points) to 18 s (147 k-points, bands at 71 k-points) on 4 vCPUs, summing to 35 s.", "Our DFT code, HSE06 single point with band energies (8 atoms, 75 k-points, bands at 3 k-points): 89 s on 16 vCPUs (AMD EPYC).", "Our DFT code, HSE06 single point (8 atoms, 75 k-points): 22 s on 16 vCPUs (AMD EPYC).", "Our DFT code, r²SCAN DFPT Γ-point phonons, permittivity and Born charges with their ground state (8 atoms, 200 k-points, further k-points of its own for the field's response): 2.7 min on 4 vCPUs (AMD EPYC 9R45).", "pydefect, finite-size charge corrections, 15 runs: 2 to 4 s each on 4 vCPUs (AMD EPYC), summing to 35 s.", "Its runs, timed or not, include those on the perfect crystal, and any on an element, but not those behind its hull of competing phases."]}}